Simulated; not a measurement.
{"material": "amorphous SiO₂/largely crystalline HfO₂ with an oxide layer of 50% Ca and 50% La, at 3.6×10¹⁴ cations/cm²", "family": "thinner and thicker dipole layers between amorphous silica and largely crystalline hafnia", "design": {"dopant": "Ca", "codopant": "La", "share": 50, "cations": 4}, "added_cations_1e14_per_cm2": {"Ca": 1.81, "La": 1.81}, "method": "Learned potentials made this structure. NEP89 quenched the two films, and PET-MAD relaxed them, and then, with every mass set to 25 u, melted the middle of the stack at 5000 K, held it at 3200 K for 4.5 ps, cooled it to 1400 K in 9 ps and then to 100 K, and relaxed it. r²SCAN at 500 eV (PAW, Γ point, dipole correction) then relaxed it for up to 12 steps, towards 0.12 eV/Å. Atoms tagged 0 stayed where the potentials put them, and those tagged 2 moved as one body. The undoped stacks' and crystalline oxides' values were calculated beforehand in the DFT code, with the same PAW files. A threshold shift is the vacuum step of a blank, which is the same stack with a layer of HfO₂, less this stack's. The blank's layer has as many cations as this one. What HSE06 adds to the blank is taken from a blank with eight. No cell was tested for whether bonds still join the silica to the hafnia.", "check_against_measurements": "At this dose the method failed its check. With La, Al and Y, mean shifts from the blank were 0.165 V off, where predicting no shift gives 0.166, though the three came out in the measured order. From the stack with no layer, which wasn't the check's zero, they were 0.05 V off. The measured values were interpolated or scaled from other doses, and the other elements and quantities are unchecked at this one. No measured shift was compared for Ca. Measured with La alone, in other stacks: −55 mV for each 10¹⁴/cm² (Suarez-Segovia et al., IEEE Electron Device Letters), and −0.35 V from a cap of unknown dose (Sato et al., VLSI Symposium 2008).", "limits": "There is no silicon channel, gate metal or fixed charge, and the layer was put at the interface by hand. The potentials have no explicit long-range electrostatics. PET-MAD's energies favour large dipoles more than r²SCAN's do, so it probably exaggerates differences between layers. The slab's free faces can set its gap. The melt's height is fixed by an assumed volume for each oxide, which the added thickness mostly repeats.", "note": "This is one small glass. Its step scatters from glass to glass by 0.6 to 1.2 V, depending on the layer, so only the mean of many is a prediction. A state's shares are as the DFT code divides it among the atoms, and another division would give other shares.", "zero_of_the_shifts": "The blank only adds HfO₂ to HfO₂, which should shift nothing, yet its vacuum step lies 0.21 ± 0.05 V from that of the stack with no layer, for an unknown cause. So the zero of these shifts is unsure by about that much, and those from the blank were mostly more negative than the measured ones.", "threshold_shift_of_all_cells_V": {"mean": -0.35, "standard_error": 0.078, "cells": 127, "mean_from_the_stack_with_no_layer": -0.136}, "r2SCAN": {"vacuum_step_hafnia_less_silica_eV": -0.391, "slab_gap_eV": 4.207, "highest_filled_state_shares": {"Si": 0.0, "O": 0.95, "Hf": 0.05, "La": 0.0, "Ca": 0.0}, "lowest_empty_state_shares": {"Si": 0.01, "O": 0.5, "Hf": 0.43, "La": 0.03, "Ca": 0.03}, "threshold_shift_V": -1.472, "largest_force_left_eV_per_angstrom": 1.655, "dopants": {"Ca": {"effective_coordination_number": 4.49, "oxygen_bond_angstrom": 2.331, "share_of_its_oxygens_on_Si": 0.67, "share_of_its_oxygens_on_Hf": 0.44}, "La": {"effective_coordination_number": 5.32, "oxygen_bond_angstrom": 2.42, "share_of_its_oxygens_on_Si": 0.42, "share_of_its_oxygens_on_Hf": 0.83}}, "Si_O_Si_bridges": 43, "oxygens_on_one_Si": 10, "O_O_bonds": 0}, "structure_from_the_learned_potentials": {"cell_angstrom": [10.5, 10.5, 28.0], "elements": "Si O Si O O O O O O Si O O O O Si Si O Si O Si O O O O Si O Si Si O O Si O O Si Si Si O O O Si O Si O O O Si Si Si Si O O O O O O O O O O O Si Si O O Si O O Si O O O O Hf O O O O O O O O O O O Hf Hf Hf O Hf O O O O O Hf Hf O O Hf O Hf O O O Hf O O O O Hf Hf O O Hf O O O O Hf Hf O O Hf Hf O O Hf O O Hf O O O Hf Hf O O O Hf O Hf O Hf O O O La La Ca O O Ca O", "tags": "111010101100101011100001100001100000100110101101111001101110001000011100111121222112111212221112212122221211222122212111211211122111122112212222111111111", "positions_angstrom": [[8.129, 6.282, 11.453], [10.455, 1.17, 10.689], [4.893, 9.517, 11.248], [9.895, 1.526, 6.302], [10.465, 3.406, 15.432], [2.95, 8.216, 5.58], [7.466, 5.711, 12.794], [3.954, 6.67, 9.005], [10.382, 1.518, 13.603], [10.375, 0.531, 12.237], [7.539, 0.433, 5.534], [5.524, 9.154, 5.505], [1.42, 7.318, 11.88], [8.316, 4.594, 7.946], [7.731, 9.483, 11.555], [4.426, 3.384, 8.828], [5.698, 3.252, 14.479], [6.977, 5.31, 8.661], [2.212, 2.266, 10.482], [0.412, 2.685, 6.845], [1.203, 8.597, 7.491], [1.874, 0.763, 8.469], [1.94, 2.366, 6.429], [7.349, 5.521, 10.228], [2.962, 7.435, 12.485], [10.326, 4.081, 6.28], [7.068, 9.426, 5.975], [8.041, 10.284, 8.575], [0.317, 2.795, 8.474], [6.358, 6.788, 8.183], [3.63, 1.836, 11.154], [9.375, 7.399, 7.526], [2.1, 6.208, 7.074], [9.219, 7.242, 5.908], [4.06, 9.236, 6.235], [2.875, 1.327, 7.279], [1.095, 10.063, 12.535], [3.12, 4.274, 8.5], [8.546, 5.795, 5.583], [9.776, 2.02, 15.057], [6.239, 9.761, 12.16], [1.636, 7.568, 6.302], [8.005, 7.906, 11.383], [5.764, 4.244, 8.475], [2.628, 7.578, 14.072], [7.094, 3.148, 15.295], [8.265, 1.59, 6.411], [5.092, 7.754, 8.685], [0.536, 6.777, 10.633], [4.609, 3.002, 10.424], [7.672, 10.193, 10.1], [0.289, 7.352, 5.375], [3.415, 0.221, 6.236], [9.752, 6.015, 11.276], [5.404, 8.53, 10.068], [9.588, 9.929, 8.239], [9.829, 1.12, 16.503], [3.648, 2.063, 12.722], [8.934, 10.223, 12.352], [7.849, 1.303, 7.989], [10.303, 8.498, 8.289], [2.657, 5.803, 8.549], [1.449, 5.902, 9.636], [7.112, 9.356, 7.607], [8.732, 4.411, 6.402], [4.313, 8.902, 7.786], [8.168, 8.371, 5.374], [1.015, 1.72, 9.534], [4.252, 0.399, 10.686], [10.498, 8.075, 9.826], [4.19, 2.051, 7.925], [7.878, 3.098, 5.909], [4.459, 3.8, 16.267], [7.44, 7.225, 16.738], [0.794, 5.808, 18.928], [8.144, 2.004, 14.82], [0.816, 4.293, 22.625], [7.74, 0.84, 18.832], [4.318, 4.293, 22.625], [0.817, 9.542, 22.626], [9.569, 1.884, 20.616], [4.369, 0.711, 18.968], [2.58, 0.385, 17.133], [7.817, 9.541, 22.625], [7.46, 6.48, 14.852], [3.898, 6.702, 15.424], [6.132, 6.822, 18.308], [4.319, 9.542, 22.625], [2.508, 6.874, 18.47], [6.068, 9.859, 20.806], [6.066, 1.886, 20.616], [9.569, 9.858, 20.805], [7.897, 6.163, 19.012], [7.805, 4.559, 15.387], [2.632, 2.008, 18.368], [2.567, 8.391, 22.196], [4.314, 7.101, 22.563], [3.564, 8.027, 17.034], [9.568, 3.142, 22.198], [2.472, 5.708, 16.792], [4.318, 5.726, 21.095], [7.82, 4.292, 22.626], [7.82, 7.1, 22.566], [4.319, 1.852, 22.573], [9.609, 7.085, 18.254], [2.567, 4.611, 20.807], [1.001, 9.635, 15.344], [2.596, 3.039, 16.566], [9.568, 4.606, 20.803], [6.068, 3.141, 22.199], [9.568, 8.391, 22.197], [8.55, 8.085, 14.482], [0.818, 7.1, 22.57], [4.319, 0.48, 21.1], [2.562, 7.137, 20.612], [5.261, 5.577, 16.745], [0.818, 1.851, 22.571], [6.308, 2.642, 16.658], [0.849, 4.506, 16.858], [9.507, 2.003, 18.546], [2.57, 1.889, 20.618], [5.36, 10.372, 15.921], [0.662, 9.917, 17.221], [2.568, 3.143, 22.2], [0.718, 0.702, 18.942], [1.105, 8.29, 18.299], [4.397, 9.834, 17.455], [6.069, 4.609, 20.808], [6.069, 7.135, 20.614], [6.368, 2.419, 18.671], [8.074, 3.38, 18.602], [0.712, 3.161, 18.341], [9.33, 8.989, 17.581], [7.819, 0.476, 21.098], [0.817, 5.728, 21.096], [4.424, 3.181, 18.327], [4.315, 6.136, 19.055], [7.818, 1.85, 22.568], [0.819, 0.479, 21.099], [10.06, 6.031, 16.663], [7.82, 5.726, 21.096], [9.571, 7.134, 20.614], [6.068, 8.392, 22.196], [2.569, 9.863, 20.809], [3.734, 4.866, 14.629], [5.609, 7.111, 14.518], [4.976, 4.429, 12.647], [7.558, 9.547, 16.199], [2.537, 0.303, 14.11], [3.804, 6.185, 12.002], [5.966, 8.787, 18.156], [0.217, 8.28, 13.843], [3.713, 8.852, 12.134]]}, "structure_after_r2SCAN": {"cell_angstrom": [10.5, 10.5, 28.0], "elements": "Si O Si O O O O O O Si O O O O Si Si O Si O Si O O O O Si O Si Si O O Si O O Si Si Si O O O Si O Si O O O Si Si Si Si O O O O O O O O O O O Si Si O O Si O O Si O O O O Hf O O O O O O O O O O O Hf Hf Hf O Hf O O O O O Hf Hf O O Hf O Hf O O O Hf O O O O Hf Hf O O Hf O O O O Hf Hf O O Hf Hf O O Hf O O Hf O O O Hf Hf O O O Hf O Hf O Hf O O O La La Ca O O Ca O", "tags": "111010101100101011100001100001100000100110101101111001101110001000011100111121222112111212221112212122221211222122212111211211122111122112212222111111111", "positions_angstrom": [[8.155, 6.421, 11.389], [10.548, 1.056, 10.661], [4.961, 9.516, 11.111], [9.895, 1.526, 6.302], [11.181, 3.35, 15.272], [2.95, 8.216, 5.58], [7.401, 5.935, 12.717], [3.954, 6.67, 9.005], [10.89, 1.348, 13.45], [10.459, 0.325, 12.169], [7.539, 0.433, 5.534], [5.524, 9.154, 5.505], [1.64, 7.052, 11.864], [8.316, 4.594, 7.946], [7.753, 9.576, 11.538], [4.426, 3.384, 8.828], [6.388, 3.17, 14.212], [6.974, 5.321, 8.634], [2.26, 2.251, 10.472], [0.412, 2.685, 6.845], [1.203, 8.597, 7.491], [1.874, 0.763, 8.469], [1.94, 2.366, 6.429], [7.372, 5.593, 10.189], [3.238, 7.278, 12.293], [10.326, 4.081, 6.28], [7.068, 9.426, 5.975], [8.041, 10.284, 8.575], [0.317, 2.795, 8.474], [6.342, 6.764, 8.089], [3.698, 1.804, 11.085], [9.375, 7.399, 7.526], [2.1, 6.208, 7.074], [9.219, 7.242, 5.908], [4.06, 9.236, 6.235], [2.875, 1.327, 7.279], [0.999, 9.653, 12.352], [3.12, 4.274, 8.5], [8.546, 5.795, 5.583], [10.447, 1.977, 14.92], [6.231, 9.762, 12.112], [1.636, 7.568, 6.302], [8.071, 8.03, 11.223], [5.764, 4.244, 8.475], [3.14, 7.417, 13.912], [7.792, 3.302, 15.02], [8.265, 1.59, 6.411], [5.103, 7.728, 8.639], [0.599, 6.773, 10.639], [4.662, 2.976, 10.385], [7.657, 10.312, 10.094], [0.289, 7.352, 5.375], [3.415, 0.221, 6.236], [9.77, 6.076, 11.279], [5.51, 8.515, 9.978], [9.588, 9.929, 8.239], [10.598, 0.996, 16.273], [3.812, 1.928, 12.654], [8.877, 10.381, 12.375], [7.849, 1.303, 7.989], [10.303, 8.498, 8.289], [2.657, 5.803, 8.549], [1.414, 5.862, 9.584], [7.112, 9.356, 7.607], [8.732, 4.411, 6.402], [4.313, 8.902, 7.786], [8.168, 8.371, 5.374], [1.041, 1.716, 9.532], [4.3, 0.383, 10.531], [10.594, 8.083, 9.823], [4.19, 2.051, 7.925], [7.878, 3.098, 5.909], [5.184, 3.953, 16.086], [8.546, 7.126, 16.616], [1.649, 5.642, 18.537], [8.807, 2.044, 14.815], [1.674, 4.189, 22.313], [8.603, 0.552, 18.478], [5.175, 4.189, 22.313], [1.675, 9.438, 22.313], [10.427, 1.78, 20.304], [5.245, 0.571, 18.755], [3.43, 0.333, 16.835], [8.675, 9.437, 22.312], [7.833, 6.59, 14.778], [4.595, 6.909, 15.249], [7.021, 6.704, 18.071], [5.176, 9.438, 22.313], [3.327, 6.818, 18.236], [6.926, 9.755, 20.493], [6.924, 1.782, 20.304], [10.426, 9.754, 20.492], [8.777, 5.957, 18.725], [8.555, 4.695, 14.811], [3.335, 1.97, 18.051], [3.424, 8.287, 21.884], [5.172, 6.998, 22.251], [4.167, 8.122, 16.837], [10.426, 3.038, 21.886], [3.52, 5.576, 16.606], [5.176, 5.623, 20.783], [8.677, 4.188, 22.314], [8.678, 6.996, 22.254], [5.177, 1.748, 22.26], [10.401, 7.001, 17.868], [3.425, 4.507, 20.495], [1.663, 9.409, 15.171], [3.337, 3.057, 16.237], [10.426, 4.502, 20.491], [6.926, 3.037, 21.886], [10.426, 8.287, 21.884], [9.075, 7.997, 14.235], [1.675, 6.996, 22.257], [5.177, 0.376, 20.788], [3.42, 7.033, 20.299], [6.236, 5.794, 16.33], [1.676, 1.747, 22.259], [7.109, 3.241, 16.51], [1.739, 4.47, 16.608], [10.282, 1.894, 18.268], [3.427, 1.785, 20.305], [6.638, 11.15, 16.422], [1.54, 9.784, 17.058], [3.425, 3.039, 21.888], [1.596, 0.627, 18.667], [1.851, 8.165, 18.158], [5.275, 9.894, 17.248], [6.927, 4.505, 20.495], [6.926, 7.031, 20.301], [7.066, 1.935, 18.148], [8.762, 3.055, 18.381], [1.502, 3.062, 18.036], [10.18, 8.967, 17.403], [8.677, 0.373, 20.786], [1.675, 5.624, 20.783], [5.133, 2.996, 18.024], [5.178, 6.032, 18.722], [8.676, 1.746, 22.255], [1.677, 0.375, 20.786], [11.173, 6.18, 16.186], [8.678, 5.622, 20.784], [10.429, 7.03, 20.301], [6.925, 8.288, 21.883], [3.427, 9.759, 20.496], [4.635, 5.068, 14.389], [6.216, 7.926, 14.771], [5.417, 4.321, 12.43], [8.46, 9.61, 16.089], [2.664, 0.049, 13.596], [4.2, 6.149, 11.782], [6.756, 8.633, 17.736], [0.759, 7.722, 14.104], [3.731, 8.826, 11.916]]}, "run_times": ["melt and quench of 2 cells with the learned potential PET-MAD, 64 runs (153 atoms): 2,078 to 5,791 s each on 4 vCPUs (AMD EPYC, Intel Xeon).", "r²SCAN relaxation, 127 runs (153 atoms): 92 to 796 s each on 16 vCPUs (AMD EPYC, Intel Xeon).", "HSE06 single point, 4 runs (153 atoms): 467 to 1,190 s each on 16 vCPUs (AMD EPYC, Intel Xeon)."]}